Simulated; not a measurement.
{"formula": "C21H15NO8", "space_group": "P1", "property": "band gap", "method": {"name": "HSE06, without phonons or spin–orbit coupling, but for the values that name the coupling", "program": "dft", "known_error": ""}, "notes": ["Coordinates of k are in the reciprocal axes of the conventional cell."], "structure": {"cell": {"a": 6.656, "b": 6.994, "c": 9.662, "alpha": 87.09, "beta": 71.1, "gamma": 87.93}, "sites": [["C", "1a", 0, 0, 0], ["C", "1a", 0.0073, 0.0813, 0.3799], ["C", "1a", 0.064, 0.9926, 0.1338], ["C", "1a", 0.0991, 0.4896, 0.718], ["C", "1a", 0.1011, 0.4843, 0.5724], ["C", "1a", 0.1753, 0.9631, 0.3914], ["C", "1a", 0.2042, 0.9544, 0.5407], ["C", "1a", 0.2334, 0.8768, 0.1428], ["C", "1a", 0.27, 0.3979, 0.7646], ["C", "1a", 0.2811, 0.4171, 0.9062], ["C", "1a", 0.2948, 0.8603, 0.268], ["C", "1a", 0.425, 0.2802, 0.6714], ["C", "1a", 0.4334, 0.3181, 0.9501], ["C", "1a", 0.4861, 0.7304, 0.2528], ["C", "1a", 0.572, 0.1819, 0.7212], ["C", "1a", 0.7584, 0.6571, 0.7782], ["C", "1a", 0.7728, 0.2372, 0.2518], ["C", "1a", 0.7604, 0.6477, 0.6346], ["C", "1a", 0.9254, 0.5784, 0.8197], ["C", "1a", 0.9504, 0.0994, 0.254], ["C", "1a", 0.9331, 0.5621, 0.5315], ["H", "1a", 0.104, 0.9715, 0.7886], ["H", "1a", 0.1699, 0.5064, 0.9845], ["H", "1a", 0.2343, 0.4195, 0.4899], ["H", "1a", 0.3222, 0.7951, 0.0498], ["H", "1a", 0.4318, 0.2587, 0.5602], ["H", "1a", 0.449, 0.3285, 0.0575], ["H", "1a", 0.4953, 0.8196, 0.4429], ["H", "1a", 0.6259, 0.7243, 0.8595], ["H", "1a", 0.6897, 0.0831, 0.6568], ["H", "1a", 0.6862, 0.1294, 0.8949], ["H", "1a", 0.6281, 0.7069, 0.6038], ["H", "1a", 0.7169, 0.4815, 0.1665], ["H", "1a", 0.9166, 0.584, 0.933], ["H", "1a", 0.9218, 0.1638, 0.4733], ["H", "1a", 0.9353, 0.5572, 0.4189], ["O", "1a", 0.0554, 0.016, 0.6463], ["O", "1a", 0.1495, 0.9497, 0.8814], ["O", "1a", 0.3762, 0.8881, 0.5561], ["O", "1a", 0.5433, 0.6221, 0.148], ["O", "1a", 0.5892, 0.735, 0.3438], ["O", "1a", 0.5897, 0.2124, 0.328], ["O", "1a", 0.8181, 0.0494, 0.0065], ["O", "1a", 0.8412, 0.3897, 0.1658], ["N", "1a", 0.5733, 0.202, 0.858]], "relaxed_in": "r²SCAN+rVV10", "starting_structure": "a measured one from the Crystallography Open Database"}, "values": {"band_gap_eV": 3.6, "gap_type": "indirect", "valence_top_at": "zone-boundary point k = (0, 0.5, 0.5)", "conduction_bottom_at": "zone-boundary point k = (0.5, 0.5, 0.5)", "least_direct_gap_eV": 3.71, "least_direct_gap_at": "zone-boundary point k = (0, 0.5, 0.5)", "band_gap_with_spin_orbit_eV": 3.6}, "ground_state": {"method": "r²SCAN+rVV10", "program": "dft", "energy_above_hull_meV_per_atom": 198, "band_gap_eV": 2.93, "magnetic_order": "none"}, "notes_on_the_results": {"notes": ["Spin–orbit coupling doesn't change the gap in r²SCAN on this structure, and so is taken not to change HSE06's.", "The remaining notes are on the crystal's structure and ground state.", "Its volume ends 7% smaller than in the measured structure from which it began. The calculation leaves out thermal and zero-point expansion."]}, "run_times": {"this_property": ["HSE06 single point with band energies (45 atoms, 32 k-points, bands at 4 k-points): 31 s on 32 vCPUs (AMD EPYC).", "r²SCAN single point, 2 runs (45 atoms): 7 s (24 k-points) and 29 s (112 k-points) on 16 vCPUs (AMD EPYC).", "r²SCAN single point with band energies, 2 runs (45 atoms, 24 k-points): 23 s (bands at 75 k-points) and 30 s (bands at 105 k-points) on 16 vCPUs (AMD EPYC).", "r²SCAN+SOC single point with band energies (45 atoms, 24 k-points, with a search for the band edges over many further k-points): 69 s on 16 vCPUs (AMD EPYC).", "Together these used 59 vCPU-minutes.", "Of these, the runs added for a study of the band edges with spin–orbit coupling (methods run: r²SCAN, r²SCAN+SOC) used 42 vCPU-minutes.", "A calculation may also rest on runs that weren't added for it."]}}